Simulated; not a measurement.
{"formula": "NpTaO6", "space_group": "C2/m", "property": "spin–orbit splittings at the band edges", "method": {"name": "r²SCAN with spin–orbit coupling", "program": "dft", "known_error": "In our tests on 11 semiconductors with no atom heavier than tellurium, r²SCAN's split-off energies were typically 5% under the measured ones (in Carrier and Wei, arXiv:cond-mat/0403409), while its gaps are usually too narrow, and its spin splittings have had only one test against measurement (Sakano et al., arXiv:1205.3005)."}, "notes": ["The bands, and so the gap, were made self-consistent with spin–orbit coupling, with no atom moved.", "The crystal has an inversion, which with time reversal keeps every level twofold, so no band's spins are split.", "Coordinates of k are in the reciprocal axes of the conventional cell.", "The remaining notes are on the crystal's structure and ground state.", "Where empty 5f levels set the gap, that in r²SCAN can be far narrower than a hybrid functional's, and we haven't tested it against measurement.", "With spin–orbit coupling a gap in r²SCAN is usually too narrow, so it needn't be nearer the real one than the gap without."], "structure": {"cell": {"a": 9.51, "b": 5.616, "c": 5.493, "beta": 125.21}, "sites": [["Np", "2a", 0, 0, 0], ["Ta", "2d", 0, 0.5, 0.5], ["O", "4i", 0.252, 0, 0.1748], ["O", "8j", 0.0389, 0.252, 0.2912]], "relaxed_in": "r²SCAN", "starting_structure": "a calculated one from the Alexandria database"}, "values": {"r²SCAN_gap_without_the_coupling_eV": 1.13, "r²SCAN_gap_with_the_coupling_eV": 0.92, "valence_top_at": "near k = (0.4, 0, 0.15)", "conduction_bottom_at": "zone-boundary point k = (1, 0, −0.5)", "valence_spin_splitting_meV": 0, "valence_spin_splitting_coefficient_α_eV_Å": 0, "conduction_spin_splitting_meV": 0, "conduction_spin_splitting_coefficient_α_eV_Å": 0}, "ground_state": {"method": "r²SCAN", "program": "dft", "energy_above_hull_meV_per_atom": 128, "magnetic_order": "none"}, "notes_on_the_results": {"notes": ["Without the coupling, neither edge is a threefold level that lies clear of the other bands, so no split-off energy is given."]}, "run_times": {"this_property": ["r²SCAN+SOC single point with band energies (8 atoms, 72 k-points, with a search for the band edges over many further k-points): 72 s on 16 vCPUs (Intel Xeon)."]}}